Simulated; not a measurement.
{"molecule": "WO2S", "what": "The cross section and rate for the ionisation of dioxosulfidotungsten by electrons, with its polarisability, in the gas", "formula": "O2SW", "about": "Each species is calculated as one molecule in vacuum, in its lowest form found. Molecules are chosen to fill series, and some have never been made.", "series": ["The ions of WOₙS, in the gas", "The ions of WO₃₋ₙSₙ, in the gas"], "method": {"structure": "The lowest form found of the neutral, a singlet, from starts that the learned potential OrbMol-v2 proposed. It was relaxed in ωB97X-D3(BJ), in PySCF.", "cross_section": "The binary-encounter-Bethe (BEB) model of Kim and Rudd (Phys. Rev. A 50, 3954), a formula with no fitted constant, on the binding and kinetic energies of Hartree–Fock orbitals from PySCF 2.15.1. Those are in def2-TZVP. The level with the largest share (96%) of the orbital that ωB97X-D3(BJ)'s ion lacks is moved to ωB97M-V's vertical ionisation energy, as is any that lies above that, and the others keep Hartree–Fock's energies, which are often too deep. The rates depend strongly on those levels, so they're rougher than the peak. It's the total over all the ions that a collision gives, but leaves out excitation followed by autoionisation. Orbitals of like energies are listed together. Atoms beyond Ne have that basis uncontracted, and SBKJC core potentials, after Huo and Kim (Chem. Phys. Lett. 319, 576). Ionisation from those cores is left out.", "on_G₀W₀'s_levels": "The same sum, on ωB97X-D3(BJ)'s orbitals in that basis, with their binding energies from PySCF's G₀W₀ (density-fitted, by analytic continuation), and with no level moved. Each estimates a band of the photoelectron spectrum, without spin–orbit coupling, though beyond about 20 eV a real band often breaks up into satellites. Levels that DFT puts deeper than 40 eV only keep DFT's energies, and are marked so. A level's make-up is Löwdin's, in the free atoms' orbitals.", "dipole_and_polarisability": "ωB97M-V without its VV10 term, in PySCF, with all electrons in x2c-TZVPPall and diffuse functions. The polarisability is the electronic part alone, from the dipole in small static fields."}, "checks_against_measurements": ["On 1 measured peak cross section of a transition metal's compound, BEB on Hartree–Fock's levels is off by 0.30 Å² (2.0%), but that is too few to judge. BEB on G₀W₀'s levels is off by 9.7%.", "The rates, and the cross sections away from the peak, aren't checked.", "On 23 measured first photoelectron bands of transition metals' compounds (mostly closed shells), G₀W₀ is off by a mean of 0.25 eV (2.6%) and at most 0.7 eV, which passes the limit of 5% that was set beforehand. Their deeper levels aren't checked.", "On 16 measured polarisabilities (of hydrides, halides, three metallocenes and OsO4), ωB97M-V is off by a mean of 0.31 Å³ (3.6%), which passes the limit of 6% that was set beforehand, as do its trends. It had no case like this one, so this counts as unchecked."], "vertical_ionisation_energy_eV": {"ωB97M-V": 9.86, "PBE0-D3(BJ)": 9.83, "r²SCAN-D4": 9.77, "B2GP-PLYP-D3(BJ)": 9.88, "CCSD(T)": 9.85}, "Hartree–Fock_orbitals_[binding_eV,kinetic_eV,electrons]": [[10.6, 25.1, 2, "moved to the ionisation energy"], [11.0, 26.5, 2], [12.5, 30.8, 2], [13.4, 61.6, 2], [14.5, 48.0, 2], [15.3, 49.3, 2], [15.3, 57.0, 2], [16.5, 60.8, 2], [16.8, 54.4, 2], [24.9, 15.0, 2], [34.3, 81.5, 4], [57.8, 49.6, 6], [97.9, 36.7, 2], [560.5, 794.7, 4]], "BEB_cross_section_Å²": {"10 eV": 0.0205, "12 eV": 0.463, "15 eV": 1.55, "20 eV": 3.83, "30 eV": 6.96, "50 eV": 9.52, "70 eV": 10.1, "100 eV": 9.99, "200 eV": 8.15, "500 eV": 4.91, "1000 eV": 3.01}, "its_peak": {"eV": 78, "Å²": 10.2}, "BEB_rate_coefficient_for_Maxwellian_electrons_m³_per_s": {"kT = 2 eV": {"value": 2.6e-16, "with_the_methods'_highest_and_lowest_ionisation_energies": [2.5e-16, 2.7e-16]}, "kT = 3 eV": {"value": 2.1e-15, "with_the_methods'_highest_and_lowest_ionisation_energies": [2.1e-15, 2.2e-15]}, "kT = 5 eV": {"value": 1.4e-14, "with_the_methods'_highest_and_lowest_ionisation_energies": [1.4e-14, 1.4e-14]}, "kT = 10 eV": {"value": 7.1e-14, "with_the_methods'_highest_and_lowest_ionisation_energies": [7.1e-14, 7.1e-14]}}, "on_G₀W₀'s_levels": {"G₀W₀_levels_[binding_eV,kinetic_eV,electrons,make-up]": [[9.9, 28.3, 2, "78% S 3p"], [10.5, 30.9, 2, "62% S 3p, 24% O 2p"], [11.6, 63.9, 2, "96% O 2p"], [11.7, 30.9, 2, "60% S 3p"], [13.2, 56.3, 2, "62% O 2p, 27% W 5d"], [13.4, 50.6, 2, "60% O 2p, 24% W 5d"], [13.8, 51.0, 2, "58% O 2p, 37% W 5d"], [14.2, 59.3, 2, "61% O 2p, 26% W 5d"], [14.5, 52.9, 2, "63% O 2p, 32% W 5d"], [20.9, 15.0, 2, "83% S 3s"], [28.5, 82.9, 4, "82% O 2s"], [51.7, 49.6, 6, "96% W 5p", "DFT's"], [87.3, 37.1, 2, "97% W 5s", "DFT's"], [523.8, 793.9, 4, "100% O 1s", "DFT's"]], "BEB_cross_section_Å²": {"10 eV": 0.0154, "12 eV": 0.554, "15 eV": 2.06, "20 eV": 4.77, "30 eV": 8.3, "50 eV": 11.1, "70 eV": 11.7, "100 eV": 11.5, "200 eV": 9.28, "500 eV": 5.56, "1000 eV": 3.4}, "its_peak": {"eV": 76, "Å²": 11.7}, "BEB_rate_coefficient_for_Maxwellian_electrons_m³_per_s": {"kT = 2 eV": 3.2e-16, "kT = 3 eV": 2.7e-15, "kT = 5 eV": 1.7e-14, "kT = 10 eV": 8.5e-14}, "agreement": "Its first level, at 9.89 eV, is within 1% of ωB97M-V's vertical ionisation energy without its spin–orbit shift. Its peak is 15% above that on Hartree–Fock's levels, and its rate at kT = 3 eV is 26% above theirs."}, "in_ωB97M-V": {"dipole_moment_D": 4.71, "mean_polarisability_Å³": 9.81}, "atoms_in_ωB97X-D3(BJ)_Å": "W 0.000 0.000 0.000; O 1.685 0.214 -0.136; O -0.621 -0.424 -1.529; S -0.904 1.823 0.662", "run_times": ["ωB97X-D3(BJ) relaxations of a neutral species, with its vibrations, and its single points in four functionals and with spin–orbit coupling, and its ions at that structure, its Hartree–Fock orbitals and its dipole in small fields, in PySCF (4 atoms): 556 s on 4 vCPUs (AMD EPYC).", "ωB97X-D3(BJ) single points of a neutral and its cation, with the neutral's Hartree–Fock orbitals and G0W0 levels, in PySCF (4 atoms): 39 s on 4 vCPUs (Intel Xeon)."]}